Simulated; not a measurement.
{"formula": "Sr2NbO3N", "space_group": "Cmcm", "property": "refractive index and optical absorption", "method": {"name": "r²SCAN by independent particles, moved to HSE06's gap, without excitons, local fields, phonons or spin–orbit coupling", "program": "dft", "known_error": "In our tests on 54 crystals with direct gaps over 1.2 eV, it missed the refractive index measured below the gap by 3% on average, while Abbe numbers were about a quarter too high, and absorption near the edge was often only half the measured."}, "notes": ["The onsets share the error of HSE06's gap. In our tests on 150 semiconductors to which it gave 1 to 4 eV, HSE06 missed the measured gap by 0.3 eV on average, and was up to about 1 eV too narrow in ionic ones.", "Coordinates of k are in the reciprocal axes of the conventional cell."], "caution": "Some of these results are doubtful; see the notes after them.", "structure": {"cell": {"a": 12.493, "b": 5.794, "c": 5.724}, "sites": [["Sr", "8g", 0.144, 0.2265, 0.25], ["Nb", "4c", 0, 0.7305, 0.25], ["O", "4a", 0, 0, 0], ["O", "8g", 0.1609, 0.7747, 0.25], ["N", "4b", 0, 0.5, 0]], "relaxed_in": "r²SCAN", "starting_structure": "a calculated one from the Open Quantum Materials Database"}, "values": {"refractive_index_at_long_wavelengths": 2.33, "electronic_permittivity": 5.45, "refractive_index_at_589_nm": 2.32, "refractive_index_at_589_nm_by_polarisation": {"along a": 2.21, "along b": 2.46, "along c": 2.32}, "birefringence_at_long_wavelengths": 0.414, "birefringence_at_589_nm": 0.244, "abbe_number": null, "onset_of_direct_absorption_at_1_per_μm_eV": 1.52, "onset_above_band_gap_eV": 0.01, "onset_of_direct_absorption_at_10_per_μm_eV": 3.61, "direct_absorption_at_589_nm_per_μm": 4.3, "efficiency_of_an_ideal_solar_cell_0.5_μm_thick_by_direct_absorption_percent": 31.4}, "ground_state": {"method": "r²SCAN", "program": "dft", "energy_above_hull_meV_per_atom": 0, "magnetic_order": "none"}, "notes_on_the_results": {"notes": ["Every transition is moved up by 0.55 eV, which makes the least direct gap 1.52 eV, as in HSE06. That is also its band gap, to within 0.02 eV.", "The transition across r²SCAN's least direct gap, at the zone-boundary point k = (1, 0, 0), is allowed: its Kane energy 2|p|²/m is 1.28 eV, as a mean over polarisations (0.00 along a, 0.00 along b and 3.8 along c).", "Some polarisation reaches 1 per μm at 1.52 eV, and at 3.73 eV all of them do, a spread of 2.21 eV. By axis, it is first reached at 3.73 eV along a, 2.39 eV along b and 1.52 eV along c.", "Up to 9 eV, the mean ε₂, smoothed, has 5 peaks, of which the lowest in energy and the most prominent are 1.6 at 1.7 eV, 6.8 at 4.4 eV, 5.8 at 5.9 eV and 4.8 at 8.1 eV.", "Light of 589 nm lies above the direct gap, so the index there is the real part of a complex one, which we haven't tested and which can change fast with the wavelength. The mean index rises by 0.0828 from 656 to 486 nm, for an Abbe number of 15.9, which doesn't count, since the crystal absorbs at or near those wavelengths.", "Sunlight (AM1.5G) offers 28.4 mA/cm² above the band gap of 1.52 eV, of which a film 500 nm thick on a mirror, with no reflection at its front, absorbs 27.9. With only the radiative loss of a perfect absorber with that gap, a film's efficiency would be 31.4%.", "The remaining notes are on the crystal's structure and ground state.", "At its size, the gap in r²SCAN is typically 20 to 40% too narrow, by our tests, and can be under half the real one."]}, "run_times": {"this_property": ["HSE06 single point with band energies (14 atoms, 90 k-points, bands at 1 k-point): 29 s on 16 vCPUs (AMD EPYC).", "r²SCAN single point with independent-particle optics, 2 runs (14 atoms, 144 k-points): 27 s (1 k-point for the optics, 49 empty bands) and 11 min (74 empty bands) on 4 vCPUs (AMD EPYC).", "Together these used 54 vCPU-minutes."]}}